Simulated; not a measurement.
{"formula": "YMg3Ag2", "space_group": "P6/mmm", "property": "relaxed structure and formation energy", "method": {"name": "r²SCAN", "program": "dft", "known_error": "On alloys and other crystals with few anions or none in our tests, it missed measured formation enthalpies by 0.05 eV per atom and volumes by 1.5% on average. Its competing phases and elements may have used any of our builds. Put on one zero, their energies agreed within 0.13 meV per atom in nine of ten, but about one magnetic run in fifty ended in another state."}, "notes": ["A learned potential took the relaxation's first steps, and DFT finished it. No distortion of lower symmetry was looked for, except any that an order of spins or orbitals brings, so the crystal may be unstable against one.", "The hull is built from a list of measured and predicted phases of these elements, in the same method. Most of those were relaxed by a learned potential and then loosely by DFT, which in a few left the potential's cell as it was.", "In our tests the cohesive energies of 22 transition metals missed by 0.4 eV per atom on average, and a compound carries its elements' errors in proportion.", "The states at the Fermi level are averaged over about 0.1 eV.", "The formation energy is relative to hcp Y (ferromagnetic in r²SCAN, unlike the real metal; the moments lower that metal by about 40 meV per Y atom), hcp Mg and fcc Ag.", "Our list of phases has no other structure of this formula, so none was compared."], "structure": {"cell": {"a": 5.706, "c": 4.602}, "sites": [["Y", "1a", 0, 0, 0], ["Mg", "3g", 0.5, 0, 0.5], ["Ag", "2c", "1/3", "2/3", 0]], "relaxed_in": "r²SCAN", "before_relaxation": {"source": "a calculated one from the Alexandria database", "space_group": "P6/mmm", "cell": {"a": 5.723, "c": 4.641}, "sites": [["Y", "1a", 0, 0, 0], ["Mg", "3g", 0.5, 0, 0.5], ["Ag", "2c", "1/3", "2/3", 0]]}}, "values": {"formation_energy_eV_per_atom": -0.177, "energy_above_hull_meV_per_atom": 45, "cohesive_energy_eV_per_atom": 2.68, "band_gap_eV": 0.0, "states_at_fermi_level_per_eV_per_atom": 0.56, "unenhanced_sommerfeld_coefficient_mJ_per_K2_per_mol_of_atoms": 1.31, "density_g_per_cm3": 4.83, "volume_Å3_per_atom": 21.63, "magnetic_order": "none", "dimensions_of_bonding": 3, "is_polar": false, "nearest_neighbours_Å": {"Mg–Ag": 2.83, "Y–Ag": 3.29}, "neighbours": {"Y": "6 Ag at 3.29 Å and 12 Mg at 3.67 Å", "Mg": "4 Ag at 2.83 Å, 4 Mg at 2.85 Å and 4 Y at 3.67 Å [icosahedron]", "Ag": "6 Mg at 2.83 Å, 3 Y at 3.29 Å and 3 Ag at 3.29 Å"}, "lowest_mixture_of_other_formulas": [{"formula": "YMgAg", "space_group": "P-62m", "share_of_atoms": 0.5, "formation_energy_eV_per_atom": -0.284, "structure_is_from": "the Materials Project"}, {"formula": "Mg2Ag", "space_group": "Fd-3m", "share_of_atoms": 0.5, "formation_energy_eV_per_atom": -0.16, "structure_is_from": "Alexandria"}], "energy_above_that_mixture_meV_per_atom": 45}, "notes_on_the_results": {"notes": ["No lower state came from starting with parallel or opposed spins."]}, "run_times": {"relaxation_and_ground_state": ["The learned potential PET-MAD, first guess at the structure, which DFT may not use (6 atoms): 13 s on 4 vCPUs (AMD EPYC).", "r²SCAN single point, 9 runs: from 3 s (6 atoms, 288 k-points, light settings) to 31 s (12 atoms, 144 k-points, spin-polarised, light settings) on 4 vCPUs, summing to 1.9 min.", "r²SCAN relaxation (6 atoms, 392 k-points, 5 steps): 16 s on 4 vCPUs (AMD EPYC).", "r²SCAN single point with band energies (6 atoms, 441 k-points, bands at 152 k-points): 7 s on 4 vCPUs (AMD EPYC).", "Together these used 10 vCPU-minutes."]}}